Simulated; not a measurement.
{"formula": "NaNi2NpO6", "space_group": "R3", "property": "magnetic ground state among collinear orders", "method": {"name": "r²SCAN+U (U = 2.4 eV on Ni)", "program": "dft", "known_error": "On oxides and halides with a U in our tests, it told rightly whether a magnet has a net moment or is an antiferromagnet in 158 of 184, missed measured ordered moments by 0.3 μB on average, and gave an order to 10 of 11 that really have none."}, "notes": ["The moments are spins alone, and a site's is that within a sphere whose radius is about 0.4 of its atom's shortest bond.", "A label such as Ni1 counts that element's sites, in the structure's order.", "The values with spin–orbit coupling rest on a further run, with no atom moved and the spins started along c. All the others leave it out.", "In our tests on oxides of divalent Mn or Ni, the gap in r²SCAN with a U was mostly too narrow, by up to 1.8 eV.", "With spin–orbit coupling a gap in r²SCAN+U is usually too narrow, so it needn't be nearer the real one than the gap without."], "caution": "Some of these results are doubtful; see the notes after them.", "values": {"magnetic_order": "antiferromagnetic", "kind_of_order_is_decided_in_this_method": true, "net_moment_μB_per_formula_unit": 0.0, "site_moments_μB": {"Ni1": [1.65, -1.65], "Ni2": [1.66, -1.66], "Np": [0.04, -0.04], "O1": [0.07, -0.07]}, "with_spin_orbit": {"sizes_of_spin_moments_μB": {"Ni": 1.66}}, "without_it_on_the_same_k_points": {"sizes_of_spin_moments_μB": {"Ni": 1.66}}, "list_of_orders": [{"order": "the ground state's order (spins opposed in none of the Ni1–Ni2 pairs at 3.77 Å and all at 4.03 Å)", "energy_meV_per_magnetic_atom": -13.9}, {"order": "spins opposed in all of the Ni1–Ni2 pairs at 3.77 Å and all at 4.03 Å", "energy_meV_per_magnetic_atom": -13.4}, {"order": "spins opposed in 2/3 of the Ni1–Ni2 pairs at 3.77 Å and 2/3 at 4.03 Å", "energy_meV_per_magnetic_atom": -8.8}, {"order": "spins opposed in 1/3 of the Ni1–Ni2 pairs at 3.77 Å and 2/3 at 4.03 Å", "energy_meV_per_magnetic_atom": -8.1}, {"order": "parallel spins", "energy_meV_per_magnetic_atom": 0}]}, "structure": {"cell": {"a": 5.28, "c": 14.531}, "sites": [["Na", "3a", 0, 0, 0], ["Ni", "3a", 0, 0, 0.1995], ["Ni", "3a", 0, 0, 0.7137], ["Np", "3a", 0, 0, 0.5158], ["O", "9b", 0.0073, 0.3365, 0.7814], ["O", "9b", 0.0664, 0.7091, 0.2716]], "relaxed_in": "r²SCAN+U (U = 2.4 eV on Ni)", "starting_structure": "a calculated one from the Alexandria database"}, "ground_state": {"method": "r²SCAN+U", "program": "dft", "energy_above_hull_meV_per_atom": 116}, "notes_on_the_results": {"notes": ["By their coarse meshes of k-points, the list's energies can be several meV off.", "Spins are parallel out to 3.77 Å, and opposed in all of the Ni1–Ni2 pairs at 4.02 Å and in none of the Ni1–Ni1 pairs at 5.28 Å. The spins form (001) layers 2.2 to 2.6 Å apart, two up and two down. The pairs that O bridges at over 140° are Ni–O–Ni at 4.02 Å (144°), all opposed.", "This is the lowest state found from nine collinear starts. The list's distances and energies, per Ni, are from rougher runs with fewer k-points, on the structure relaxed from parallel spins. With the two compared states relaxed and with the full k-points, this state lies 14.7 meV per Ni below parallel spins. The list leaves out further states, from −4.2 up."]}}